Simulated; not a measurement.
{"formula": "CaLa3Rh2", "space_group": "C2/m", "property": "electric field gradients and quadrupole couplings", "method": {"name": "r²SCAN", "program": "dft", "known_error": "In our tests on 74 crystals, none a known magnet or with a U, 83 quadrupole couplings lay typically 10% from the measured ones, but small ones can be far off, and in four salts with nearly degenerate d orbitals Fe's Mössbauer splittings were mostly 1.6 to 3 times too large."}, "notes": ["The gradients are for atoms at rest. Vzz is the tensor's principal value of largest size. A coupling is the size of eQVzz/h, for the isotope's tabulated quadrupole moment Q (Stone, IAEA, INDC(NDS)-0833, 2021). A site's number counts its element's sites in the structure's order.", "The gradients are those of the magnetic state, whose order, uneven filling of the orbitals or slight distortion can give a site a gradient or an asymmetry that the structure's symmetry forbids. Where it makes a site's atoms differ, the largest is given. An NQR line leaves out the hyperfine field of that order, which would split it."], "caution": "Some of these results are doubtful; see the notes after them.", "values": {"sites": {"Ca": {"Vzz_1e21_V_per_m2": 1.51, "asymmetry": 0.22, "isotope": "43Ca", "quadrupole_coupling_size_MHz": 1.49, "highest_NQR_line_MHz": 0.318}, "La1": {"Vzz_1e21_V_per_m2": 4.78, "asymmetry": 0.07, "Vzz_axis": "at 60° to its shortest bond (to Rh)", "isotope": "139La", "quadrupole_coupling_size_MHz": 23.8, "highest_NQR_line_MHz": 5.1}, "La2": {"Vzz_1e21_V_per_m2": 6.4, "asymmetry": 0.2, "Vzz_axis": "along c", "isotope": "139La", "quadrupole_coupling_size_MHz": 31.9, "highest_NQR_line_MHz": 6.81}, "La3": {"Vzz_1e21_V_per_m2": 6.29, "asymmetry": 0.18, "Vzz_axis": "at 64° to its shortest bond (to Rh)", "isotope": "139La", "quadrupole_coupling_size_MHz": 31.3, "highest_NQR_line_MHz": 6.69}, "Rh1": {"Vzz_1e21_V_per_m2": -7.78, "asymmetry": 0.46}, "Rh2": {"Vzz_1e21_V_per_m2": 7.26, "asymmetry": 0.66}}}, "structure": {"cell": {"a": 17.411, "b": 4.223, "c": 12.571, "beta": 124.14}, "sites": [["Ca", "4i", 0.0621, 0, 0.193], ["La", "4i", 0.1943, 0, 0.5655], ["La", "4i", 0.3174, 0, 0.9508], ["La", "4i", 0.4417, 0, 0.3143], ["Rh", "4i", 0.1277, 0, 0.8686], ["Rh", "4i", 0.3736, 0, 0.6129]], "relaxed_in": "r²SCAN", "starting_structure": "a calculated one from the Alexandria database"}, "ground_state": {"method": "r²SCAN", "program": "dft", "energy_above_hull_meV_per_atom": 37, "magnetic_order": "ferromagnetic", "kind_of_order_is_decided_in_this_method": false}, "notes_on_the_results": {"notes": ["At Ca, Rh1 and Rh2, a coarser mesh of k-points may change the gradient by up to a quarter, or by 0.04 × 10²¹ V/m² where it is small.", "The remaining notes are on the crystal's structure and ground state.", "The magnetic order is undecided, since the lowest states are too close to rank with confidence. DFT often gives a metal weak moments that the real one lacks, so this one's may not be real."]}, "run_times": {"this_property": ["r²SCAN single point with electric field gradients (12 atoms, 540 k-points, spin-polarised): 11 min on 32 vCPUs (AMD EPYC).", "r²SCAN single point with electric field gradients (12 atoms, 240 k-points, spin-polarised): 88 s on 16 vCPUs (AMD EPYC).", "Together these used 6.1 vCPU-hours."]}}